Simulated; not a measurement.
{"formula": "CoTi2O2(PO4)2", "space_group": "P2_1/c", "property": "relaxed structure and formation energy", "method": {"name": "r²SCAN+U (U = 2.3 eV on Co and 1.4 eV on Ti)", "program": "dft", "known_error": "On oxides and halides with a U in our tests, it missed measured formation enthalpies by 0.03 eV per atom and volumes by 1% on average. Its competing phases and elements may have used any of our builds. Put on one zero, their energies agreed within 0.13 meV per atom in nine of ten, but about one magnetic run in fifty ended in another state."}, "notes": ["A learned potential took the relaxation's first steps, and DFT finished it. No distortion of lower symmetry was looked for, except any that an order of spins or orbitals brings, so the crystal may be unstable against one.", "The hull is built from a list of measured and predicted phases of these elements, in the same method. Most of those were relaxed by a learned potential and then loosely by DFT, which in a few left the potential's cell as it was.", "The energies of the metals with a U, and of O₂, F₂ and Cl₂, each have a shift that is fitted to measured formation enthalpies.", "A label such as O1 counts that element's sites, in the structure's order.", "The formation energy is relative to Co's fitted energy, Ti's fitted energy, black P (measured enthalpies usually start from red P or else from white P, which lies higher) and O₂'s fitted energy.", "Our list of phases has no other structure of this formula, so none was compared.", "In our tests on oxides, the gap in r²SCAN with a U missed measured ones by 0.5 eV on average, and was about as often too wide as too narrow.", "r²SCAN+U can choose the wrong magnetic order, or give one to a crystal that really has none."], "caution": "Some of these results are doubtful; see the notes after them.", "structure": {"cell": {"a": 7.364, "b": 7.393, "c": 7.298, "beta": 119.11}, "sites": [["Co", "2a", 0, 0, 0], ["Ti", "4e", 0.267, 0.2231, 0.791], ["P", "4e", 0.2463, 0.6239, 0.9963], ["O", "4e", 0.0574, 0.7495, 0.4081], ["O", "4e", 0.2235, 0.0027, 0.3182], ["O", "4e", 0.2327, 0.1629, 1.0039], ["O", "4e", 0.2576, 0.5111, 0.1775], ["O", "4e", 0.4411, 0.7401, 0.0746]], "relaxed_in": "r²SCAN+U (U = 2.3 eV on Co and 1.4 eV on Ti)", "before_relaxation": {"source": "a calculated one from the Materials Project", "space_group": "P2_1/c", "cell": {"a": 7.434, "b": 7.457, "c": 7.437, "beta": 119.47}, "sites": [["Co", "2a", 0, 0, 0], ["Ti", "4e", 0.2653, 0.2227, 0.7924], ["P", "4e", 0.2465, 0.6215, 0.996], ["O", "4e", 0.0591, 0.7499, 0.4121], ["O", "4e", 0.2184, 0.0041, 0.3167], ["O", "4e", 0.2307, 0.1589, 0.9996], ["O", "4e", 0.2603, 0.5075, 0.1757], ["O", "4e", 0.4434, 0.735, 0.0734]]}}, "values": {"formation_energy_eV_per_atom": -2.717, "energy_above_hull_meV_per_atom": 0, "band_gap_eV": 3.12, "gap_is_direct": false, "least_direct_gap_eV": 3.14, "density_g_per_cm3": 3.6, "volume_Å3_per_atom": 11.57, "magnetic_order": "ferromagnetic", "kind_of_order_is_decided_in_this_method": false, "net_moment_μB_per_formula_unit": 3.0, "dimensions_of_bonding": 3, "is_polar": false, "nearest_neighbours_Å": {"P–O": 1.52, "Ti–O": 1.75, "Co–O": 2.08}, "neighbours": {"Co": "6 O (4 at 2.08 and 2 at 2.09 Å) [CoO₆ octahedron, angles 77 to 103°]", "Ti": "6 O at 1.75 to 2.16 Å [TiO₆ octahedron, uneven bonds, angles 75 to 101°]", "P": "4 O (1 at 1.52, 2 at 1.53 and 1 at 1.54 Å)", "O1 and O2": "1 P at 1.53 to 1.54 Å, 1 Co at 2.08 to 2.09 Å and 1 Ti at 2.08 to 2.12 Å", "O3": "2 Ti at 1.75 and 2.16 Å and 1 Co at 2.08 Å", "O4 and O5": "1 P at 1.52 to 1.53 Å and 1 Ti at 1.90 to 1.91 Å (P–O–Ti 148 to 154°)"}, "shortest_distances_of_other_pairs_Å": {"Co–Ti": 2.92, "Ti–Ti": 3.67}, "lowest_mixture_of_other_formulas": [{"formula": "CoTi4(PO4)6", "space_group": "R-3", "share_of_atoms": 0.583, "formation_energy_eV_per_atom": -2.745, "structure_is_from": "the Materials Project"}, {"formula": "Co3(PO4)2", "space_group": "P2_1/c", "share_of_atoms": 0.217, "formation_energy_eV_per_atom": -2.041, "structure_is_from": "the Materials Project"}, {"formula": "TiO2", "space_group": "I4_1/amd", "share_of_atoms": 0.2, "formation_energy_eV_per_atom": -3.301, "structure_is_from": "the Materials Project"}], "energy_above_that_mixture_meV_per_atom": -14}, "notes_on_the_results": {"notes": ["The lowest orders that were compared lie within 1 meV per magnetic atom of each other, so in this method the crystal would order only below about 10 K, if at all, unless other pairs of spins couple more strongly.", "Through its 6 O, Co shares faces with 2 Ti, and corners with 2 Ti and 4 P. Through its 6 O, Ti shares a face with 1 Co, and corners with 1 Co, 2 Ti (Ti–O–Ti 140°) and 4 P. Through its 4 O, P shares corners with 2 Co and 4 Ti.", "The TiO₂ in the mixture lies 8 meV per atom below its usual form, which is in space group P4_2/mnm (COD 9001681).", "The relaxed crystal is itself among the listed phases, one from the Materials Project, and the Materials Project or the COD lists a sample in its space group.", "The magnetic order is undecided, since the lowest states are too close to rank with confidence.", "Occupations of the d shells' natural orbitals, out of 1 for each spin, with U = 2.3 eV on Co and 1.4 eV on Ti: Co, majority 1.00 × 2, 0.99 × 3 and minority 0.99, 0.98, 0.12, 0.10, 0.03; Ti, majority 0.30, 0.24, 0.21, 0.19, 0.14 and minority 0.29, 0.24, 0.21, 0.17, 0.14.", "The electrons with a U may settle in several states, and this is the lowest that a search found in this cell.", "The band gap runs from the top of the valence bands at Γ in the minority spin to the bottom of the conduction bands at Γ in the other. The least direct gap within one spin lies at Γ."]}, "run_times": {"relaxation_and_ground_state": ["The learned potential PET-OMat, first guess at the structure, which DFT may not use (30 atoms): 7 s on 4 vCPUs (AMD EPYC).", "r²SCAN+U single point, 20 runs (spin-polarised): from 11 s (30 atoms, 3×3×3 k-mesh) to 58 s (30 atoms, 5×5×5 k-mesh) on 16 vCPUs (AMD EPYC), summing to 9.1 min.", "r²SCAN+U single point, 3 runs (30 atoms, light settings): from 20 s (36 k-points) to 24 s (16 k-points, spin-polarised) on 4 vCPUs (AMD EPYC), summing to 64 s.", "r²SCAN+U search for the lowest filling of the orbitals, 2 runs (30 atoms, 8 k-points, spin-polarised, light settings): 24 s to 7.3 min each on 4 vCPUs (AMD EPYC).", "r²SCAN+U relaxation (30 atoms, 3×3×3 k-mesh, spin-polarised, 7 steps): 22 s on 16 vCPUs (AMD EPYC).", "r²SCAN+U single point with band energies, 2 runs (30 atoms, 5×5×5 k-mesh, spin-polarised): 28 s (bands at 5 k-points) and 42 s (bands at 74 k-points) on 16 vCPUs (AMD EPYC).", "Together these used 3.4 vCPU-hours."]}}